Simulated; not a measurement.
{"formula": "Ba3AgBi2O9", "space_group": "P-3m1", "property": "relaxed structure and formation energy", "method": {"name": "r²SCAN", "program": "dft", "known_error": "On oxides and halides in our tests, it missed measured formation enthalpies by 0.07 eV per atom and volumes by 1% on average. Its competing phases and elements may have used any of our builds. Put on one zero, their energies agreed within 0.13 meV per atom in nine of ten, but about one magnetic run in fifty ended in another state."}, "notes": ["A learned potential took the relaxation's first steps, and DFT finished it. No distortion of lower symmetry was looked for, except any that an order of spins or orbitals brings, so the crystal may be unstable against one.", "The values with spin–orbit coupling rest on a further run, with no atom moved. All the others leave it out. In our tests on four compounds of Pb, formation energies lay 0.12 eV per atom below measured enthalpies on average without the coupling, and 0.03 below with it.", "The hull is built from a list of measured and predicted phases of these elements, in the same method. Most of those were relaxed by a learned potential and then loosely by DFT, which in a few left the potential's cell as it was.", "In our tests the cohesive energies of 22 transition metals missed by 0.4 eV per atom on average, and a compound carries its elements' errors in proportion.", "Without spin–orbit coupling, which lowers free atoms of Tl, Pb, Bi and Po, the cohesive energy is too high.", "The states at the Fermi level are averaged over about 0.1 eV.", "A label such as Ba1 counts that element's sites, in the structure's order.", "The formation energy is relative to fcc Ag, bcc Ba, rhombohedral Bi and O₂ molecules.", "Our list of phases has no other structure of this formula, so none was compared."], "caution": "Some of these results are doubtful; see the notes after them.", "structure": {"cell": {"a": 6.019, "c": 7.412}, "sites": [["Ag", "1a", 0, 0, 0], ["Ba", "1b", 0, 0, 0.5], ["Ba", "2d", "1/3", "2/3", 0.1546], ["Bi", "2d", "1/3", "2/3", 0.6713], ["O", "3f", 0.5, 0, 0.5], ["O", "6i", 0.1674, 0.8326, 0.8314]], "relaxed_in": "r²SCAN", "before_relaxation": {"source": "a calculated one from the Alexandria database", "space_group": "P-3m1", "cell": {"a": 6.111, "c": 7.528}, "sites": [["Ag", "1a", 0, 0, 0], ["Ba", "1b", 0, 0, 0.5], ["Ba", "2d", "1/3", "2/3", 0.1542], ["Bi", "2d", "1/3", "2/3", 0.6714], ["O", "3f", 0.5, 0, 0.5], ["O", "6i", 0.1669, 0.8331, 0.8337]]}}, "values": {"formation_energy_eV_per_atom": -1.777, "energy_above_hull_meV_per_atom": 25, "cohesive_energy_eV_per_atom": 4.38, "band_gap_eV": 0.0, "states_at_fermi_level_per_eV_per_atom": 0.26, "unenhanced_sommerfeld_coefficient_mJ_per_K2_per_mol_of_atoms": 0.62, "density_g_per_cm3": 7.73, "volume_Å3_per_atom": 15.5, "magnetic_order": "none", "formation_energy_with_spin_orbit_eV_per_atom": -1.716, "band_gap_with_spin_orbit_eV": 0.0, "states_at_fermi_level_with_spin_orbit_per_eV_per_atom": 0.25, "dimensions_of_bonding": 3, "is_polar": false, "nearest_neighbours_Å": {"Bi–O": 2.1, "Ag–O": 2.15, "Ba–O": 2.95}, "neighbours": {"Ag": "6 O at 2.15 Å [AgO₆ octahedron]", "Ba1": "12 O at 3.01 Å [BaO₁₂ cuboctahedron]", "Ba2": "12 O (3 at 2.95, 6 at 3.01 and 3 at 3.09 Å) [BaO₁₂ cuboctahedron]", "Bi": "6 O (3 at 2.10 and 3 at 2.15 Å) [BiO₆ octahedron]", "O1": "2 Bi at 2.15 Å (180° apart) and 4 Ba (2 at 3.01 and 2 at 3.09 Å)", "O2": "1 Bi at 2.10 Å, 1 Ag at 2.15 Å (Bi–O–Ag 179°) and 4 Ba (1 at 2.95 and 3 at 3.01 Å)"}, "shortest_distances_of_other_pairs_Å": {"Ba–Bi": 3.58, "Ag–Ba": 3.66}, "lowest_mixture_of_other_formulas": [{"formula": "Ba4AgBi3O12", "space_group": "Im-3m", "share_of_atoms": 0.889, "formation_energy_eV_per_atom": -1.854, "structure_is_from": "Alexandria"}, {"formula": "BaAg2O4", "space_group": "I4_1/a", "share_of_atoms": 0.078, "formation_energy_eV_per_atom": -1.074, "structure_is_by_analogy": true}, {"formula": "BaO2", "space_group": "I4/mmm", "share_of_atoms": 0.033, "formation_energy_eV_per_atom": -2.087, "structure_is_from": "the Materials Project"}], "energy_above_that_mixture_meV_per_atom": 25}, "notes_on_the_results": {"notes": ["Through its 6 O, Ag shares faces with 8 Ba, and corners with 6 Bi. Through its 12 O, Ba1 shares faces with 2 Ag, 6 Ba and 6 Bi, and corners with 12 Ba. Through its 12 O, Ba2 shares faces with 3 Ag, 6 Ba and 5 Bi, and corners with 12 Ba. Through its 6 O, Bi shares faces with 8 Ba, and corners with 3 Ag and 3 Bi (Bi–O–Bi 180°).", "No lower state came from starting with parallel or opposed spins.", "By the formula's charges, there are holes on its Ag or its anions, which r²SCAN may spread too far. So the real crystal may have moments or a gap, as most other salts with such holes do in our calculations."]}, "run_times": {"relaxation_and_ground_state": ["The learned potential PET-MAD, first guess at the structure, which DFT may not use (15 atoms): 17 s on 4 vCPUs (AMD EPYC).", "r²SCAN single point, 6 runs (15 atoms): from 10 s (100 k-points, light settings) to 17 s (100 k-points, spin-polarised, light settings) on 4 vCPUs (AMD EPYC), summing to 86 s.", "r²SCAN single point, 4 runs: from 11 s (15 atoms, 448 k-points) to 23 s (30 atoms, 72 k-points, spin-polarised, light settings) on 16 vCPUs (AMD EPYC), summing to 65 s.", "r²SCAN relaxation (15 atoms, 144 k-points, 6 steps): 12 s on 16 vCPUs (AMD EPYC).", "r²SCAN single point with band energies (15 atoms, 243 k-points, bands at 117 k-points): 11 s on 16 vCPUs (AMD EPYC).", "r²SCAN single point with density of states (15 atoms, 100 k-points, 800-point k-mesh for the density of states): 12 s on 16 vCPUs (AMD EPYC).", "r²SCAN+SOC single point with density of states (15 atoms, 100 k-points, 800-point k-mesh for the density of states): 33 s on 16 vCPUs (AMD EPYC).", "Together these used 42 vCPU-minutes."]}}